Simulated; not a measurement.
{"material": "amorphous In₀.₅Mg₀.₅O₀.₇₆N₀.₃₃ on GaN", "family": "amorphous insulators on GaN and silicon carbide", "design": {"channel": "GaN", "host": "Mg", "guest": "In", "share": 0.5, "nitrogen": 0.3}, "what": "one cell of amorphous In₀.₅Mg₀.₅O₀.₇₆N₀.₃₃", "formula": "In31Mg31N21O46", "method": "Quenched from the melt with the learned potential PET-MAD, which also gave the vibrations, and relaxed with its cell in r²SCAN (our DFT code). The gap with vibrations is from one snapshot, so its difference from the gap at rest is noisy. A gap is at Γ. It passes over one filled level for every 20 anions, and up to as many empty ones that are spread over fewer than ten atoms. The optical permittivity is from r²SCAN in VASP.", "check_against_measurements": {"summary": "Barriers for holes were compared with 18 photoemission values from three groups, mostly of simple oxides on GaN. A change of insulator within one group's values was 0.63 eV off, against 1.03 eV for predicting no change, but among the metal oxides alone it was hardly better than predicting no change. Barriers for electrons failed the same check (1.6 eV off, no better than no change), and oxynitrides, the interface's own dipole and the other properties are unchecked.", "properties": {"barrier for holes": {"bar": "missed, with an error in a change of 0.63 eV, where 0.5 was allowed and predicting no change gives 1.03", "least_change_taken_as_resolved": "0.65 eV"}}, "failed": {"barrier for electrons": "an error in a change of 1.63 eV, against a bar of 0.50 and 1.60 for predicting no change"}}, "known_limit": "Against 12 measured cases on GaN and SiC, ten of this method's conduction edges were within about 0.8 eV, as often high as low. MgO's was about 3 eV too low, and that of an oxide of Al and Ti 1.5 eV too high. So a change in the barrier for electrons between insulators was no better than predicting none.", "caveats": ["By our own rule, a cell is partly crystallised if its cations' strongest Bragg peak is over half a perfect crystal's. Glassy ones have 0.15 to 0.4 of it, and some lie between.", "The hybrid's gaps of these glasses can miss those of real films by about 2 eV either way. Silica's is 9.9 eV against a measured 8.9 (Afanas'ev and Stesmans, 2000), and MgO's barriers on GaN are 2.3 eV for holes and 0.1 for electrons, against a measured 1.2 and 2.8 (Supardan and colleagues, 2019)."], "quench_ps": 13.8, "partly_crystallised": false, "density_g_cm3": 5.229, "optical_permittivity_zz": 5.138, "gap_ev": {"r2scan": 1.032, "hse06": 1.736, "dielectric_dependent_pbe0": 2.032, "dielectric_dependent_pbe0_with_vibrations": 1.96}, "cations": {"In": {"anions_around": 4.613, "median_bond_angstrom": 2.163}, "Mg": {"anions_around": 4.645, "median_bond_angstrom": 2.075}}, "largest_force_left_ev_angstrom": 0.033, "structure_from_learned_potential": {"lattice_angstrom": [[11.947, 0.0, 0.0], [0.0, 11.947, 0.0], [0.0, 0.0, 11.947]], "sites_fractional": [["Mg", 0.2755, 0.0613, 0.805], ["O", 0.5197, 0.7818, 0.5655], ["O", 0.4276, 0.1322, 0.0043], ["O", 0.8043, 0.4674, 0.1019], ["In", 0.5691, 0.2463, 0.9389], ["O", 0.5318, 0.2711, 0.7623], ["O", 0.7821, 0.3137, 0.6393], ["Mg", 0.4398, 0.71, 0.9302], ["O", 0.1044, 0.8661, 0.5295], ["In", 0.196, 0.0735, 0.0849], ["Mg", 0.4262, 0.9651, 0.2891], ["Mg", 0.4727, 0.4452, 0.5511], ["Mg", 0.761, 0.3138, 0.0627], ["In", 0.9443, 0.92, 0.4502], ["In", 0.4829, 0.1768, 0.6149], ["In", 0.8594, 0.0506, 0.916], ["N", 0.3743, 0.3074, 0.5561], ["O", 0.1205, 0.6554, 0.6646], ["In", 0.4937, 0.9, 0.6998], ["In", 0.9629, 0.6613, 0.7538], ["O", 0.4469, 0.6135, 0.8025], ["O", 0.5942, 0.4875, 0.6543], ["O", 0.4033, 0.3192, 0.2251], ["N", 0.4409, 0.3774, 0.9548], ["In", 0.4474, 0.4973, 0.0817], ["Mg", 0.0589, 0.6935, 0.5017], ["O", 0.3005, 0.8046, 0.6659], ["Mg", 0.0502, 0.4225, 0.3389], ["O", 0.204, 0.2478, 0.0495], ["O", 0.7307, 0.3161, 0.3145], ["N", 0.5166, 0.8498, 0.8698], ["In", 0.1178, 0.3772, 0.8181], ["O", 0.5351, 0.4039, 0.4079], ["O", 0.0169, 0.6337, 0.0516], ["Mg", 0.2852, 0.6542, 0.7612], ["In", 0.0154, 0.1119, 0.6604], ["O", 0.2737, 0.6954, 0.9343], ["N", 0.8807, 0.1435, 0.7749], ["N", 0.799, 0.4867, 0.4707], ["O", 0.2042, 0.3371, 0.3554], ["In", 0.6523, 0.0364, 0.3945], ["Mg", 0.5771, 0.3234, 0.2516], ["O", 0.0591, 0.3738, 0.1759], ["O", 0.6861, 0.7074, 0.7031], ["N", 0.1518, 0.1217, 0.5364], ["O", 0.2439, 0.2265, 0.8059], ["In", 0.3582, 0.7397, 0.4959], ["O", 0.7907, 0.8842, 0.9177], ["Mg", 0.7946, 0.4638, 0.2784], ["N", 0.9814, 0.3848, 0.9305], ["N", 0.6385, 0.1579, 0.5232], ["Mg", 0.6441, 0.9649, 0.9022], ["Mg", 0.6895, 0.5986, 0.1114], ["O", 0.5882, 0.4763, 0.182], ["Mg", 0.7567, 0.8448, 0.272], ["O", 0.384, 0.579, 0.579], ["Mg", 0.5291, 0.6444, 0.6666], ["In", 0.655, 0.0766, 0.1396], ["O", 0.3881, 0.879, 0.1434], ["N", 0.0141, 0.0538, 0.0207], ["In", 0.2097, 0.5216, 0.5725], ["In", 0.1829, 0.9233, 0.3072], ["Mg", 0.4374, 0.963, 0.0042], ["O", 0.9601, 0.7564, 0.38], ["N", 0.2612, 0.0834, 0.2478], ["O", 0.8866, 0.995, 0.5933], ["In", 0.2866, 0.6492, 0.2705], ["In", 0.1237, 0.8333, 0.7019], ["O", 0.5931, 0.9329, 0.0668], ["N", 0.246, 0.4774, 0.749], ["In", 0.1192, 0.1714, 0.3684], ["Mg", 0.3684, 0.3178, 0.3864], ["O", 0.885, 0.8292, 0.15], ["Mg", 0.694, 0.3348, 0.476], ["O", 0.5328, 0.6632, 0.0581], ["Mg", 0.3271, 0.2518, 0.9441], ["Mg", 0.8481, 0.2093, 0.2923], ["Mg", 0.5302, 0.7981, 0.1682], ["In", 0.2456, 0.8227, 0.0543], ["In", 0.2351, 0.3676, 0.1806], ["In", 0.9298, 0.0057, 0.1741], ["N", 0.7782, 0.0397, 0.2645], ["O", 0.732, 0.3551, 0.8926], ["O", 0.7737, 0.6501, 0.9678], ["N", 0.4455, 0.694, 0.3352], ["Mg", 0.6633, 0.3656, 0.7403], ["O", 0.8909, 0.7114, 0.5963], ["O", 0.8641, 0.5177, 0.7627], ["In", 0.0031, 0.7111, 0.2148], ["In", 0.671, 0.7491, 0.873], ["O", 0.2116, 0.653, 0.4352], ["In", 0.5642, 0.5652, 0.3314], ["Mg", 0.4121, 0.1677, 0.1712], ["O", 0.6682, 0.9603, 0.7137], ["N", 0.2785, 0.5334, 0.1344], ["Mg", 0.1716, 0.595, 0.0127], ["Mg", 0.8476, 0.6385, 0.3985], ["N", 0.3875, 0.0387, 0.6735], ["Mg", 0.8238, 0.4942, 0.9264], ["N", 0.0291, 0.0139, 0.3231], ["O", 0.7466, 0.8688, 0.4531], ["N", 0.0429, 0.3039, 0.6687], ["O", 0.8717, 0.2122, 0.1286], ["O", 0.9683, 0.2791, 0.39], ["O", 0.3265, 0.9063, 0.415], ["N", 0.0211, 0.7968, 0.8489], ["O", 0.9455, 0.5474, 0.2749], ["In", 0.7641, 0.5689, 0.622], ["In", 0.2596, 0.9844, 0.5596], ["In", 0.2198, 0.2628, 0.6239], ["O", 0.6935, 0.111, 0.9526], ["Mg", 0.5999, 0.7822, 0.4192], ["N", 0.17, 0.7752, 0.2069], ["N", 0.2528, 0.968, 0.9545], ["Mg", 0.8822, 0.3144, 0.7874], ["O", 0.1298, 0.0052, 0.7505], ["O", 0.5212, 0.1059, 0.2748], ["N", 0.7092, 0.6673, 0.2892], ["O", 0.5795, 0.8922, 0.3041], ["O", 0.6177, 0.2482, 0.1101], ["In", 0.4143, 0.4376, 0.7942], ["In", 0.9349, 0.3795, 0.5442], ["O", 0.0573, 0.5022, 0.4895], ["Mg", 0.7695, 0.8463, 0.6227], ["In", 0.0171, 0.2536, 0.0446], ["Mg", 0.8995, 0.7686, 0.9871], ["In", 0.7526, 0.1092, 0.6538], ["Mg", 0.9655, 0.4899, 0.1125], ["Mg", 0.0863, 0.9482, 0.9006]]}, "structure_after_r2scan": {"lattice_angstrom": [[11.971, 0.092, 0.031], [0.092, 11.94, 0.0], [0.031, 0.0, 11.871]], "sites_fractional": [["Mg", 0.2763, 0.0591, 0.8055], ["O", 0.5194, 0.78, 0.5671], ["O", 0.4317, 0.1301, 0.0068], ["O", 0.8066, 0.4633, 0.1026], ["In", 0.5694, 0.2482, 0.9397], ["O", 0.5318, 0.2794, 0.7612], ["O", 0.7826, 0.3165, 0.6375], ["Mg", 0.4398, 0.7103, 0.9299], ["O", 0.0984, 0.8643, 0.5185], ["In", 0.1949, 0.0695, 0.0873], ["Mg", 0.4218, 0.9638, 0.2895], ["Mg", 0.4712, 0.4508, 0.5533], ["Mg", 0.7641, 0.3108, 0.0606], ["In", 0.9356, 0.9187, 0.446], ["In", 0.4827, 0.1819, 0.6165], ["In", 0.8611, 0.0464, 0.9111], ["N", 0.3719, 0.3147, 0.5598], ["O", 0.1196, 0.6573, 0.6625], ["In", 0.4997, 0.9023, 0.6996], ["In", 0.9654, 0.6584, 0.7571], ["O", 0.448, 0.6093, 0.8056], ["O", 0.5996, 0.4921, 0.6462], ["O", 0.4034, 0.319, 0.226], ["N", 0.4371, 0.3751, 0.9583], ["In", 0.4495, 0.4976, 0.0821], ["Mg", 0.0555, 0.6906, 0.4977], ["O", 0.2935, 0.8119, 0.6599], ["Mg", 0.0523, 0.423, 0.3386], ["O", 0.205, 0.2442, 0.0514], ["O", 0.73, 0.3103, 0.3182], ["N", 0.5174, 0.8493, 0.87], ["In", 0.1158, 0.3754, 0.82], ["O", 0.5328, 0.4057, 0.4089], ["O", 0.0206, 0.6332, 0.0479], ["Mg", 0.2864, 0.6579, 0.7572], ["In", 0.0165, 0.1125, 0.6574], ["O", 0.2753, 0.6993, 0.9332], ["N", 0.8813, 0.1444, 0.7726], ["N", 0.7975, 0.4892, 0.4656], ["O", 0.2046, 0.3385, 0.3559], ["In", 0.6486, 0.0376, 0.3954], ["Mg", 0.5769, 0.3221, 0.2522], ["O", 0.0606, 0.3724, 0.1751], ["O", 0.6863, 0.7087, 0.7078], ["N", 0.1556, 0.12, 0.5355], ["O", 0.2439, 0.225, 0.8066], ["In", 0.3579, 0.738, 0.4957], ["O", 0.7909, 0.8828, 0.916], ["Mg", 0.8036, 0.4497, 0.278], ["N", 0.9781, 0.3823, 0.9315], ["N", 0.638, 0.1605, 0.5245], ["Mg", 0.6449, 0.9657, 0.9004], ["Mg", 0.6926, 0.5957, 0.1134], ["O", 0.5896, 0.4753, 0.1828], ["Mg", 0.7535, 0.8494, 0.266], ["O", 0.3789, 0.5826, 0.5892], ["Mg", 0.5319, 0.6453, 0.6714], ["In", 0.652, 0.0764, 0.1386], ["O", 0.391, 0.875, 0.1437], ["N", 0.015, 0.0537, 0.0183], ["In", 0.2065, 0.5195, 0.576], ["In", 0.1764, 0.9218, 0.3192], ["Mg", 0.4397, 0.9601, 0.0053], ["O", 0.9543, 0.7538, 0.3766], ["N", 0.2585, 0.0808, 0.2513], ["O", 0.8874, 0.9961, 0.5933], ["In", 0.2863, 0.6476, 0.2704], ["In", 0.1131, 0.8354, 0.6925], ["O", 0.5962, 0.9298, 0.0683], ["N", 0.2399, 0.4818, 0.7568], ["In", 0.1211, 0.1712, 0.3673], ["Mg", 0.3687, 0.3243, 0.3881], ["O", 0.8873, 0.8304, 0.147], ["Mg", 0.6922, 0.3381, 0.4789], ["O", 0.5363, 0.6618, 0.0556], ["Mg", 0.3279, 0.2481, 0.9453], ["Mg", 0.8483, 0.2019, 0.2967], ["Mg", 0.5322, 0.793, 0.1729], ["In", 0.2472, 0.8226, 0.0582], ["In", 0.236, 0.3683, 0.1789], ["In", 0.9293, 0.0066, 0.1717], ["N", 0.7752, 0.0355, 0.2639], ["O", 0.7304, 0.3573, 0.8918], ["O", 0.7774, 0.6482, 0.9695], ["N", 0.4449, 0.6909, 0.3356], ["Mg", 0.6635, 0.3716, 0.7391], ["O", 0.8919, 0.7155, 0.6022], ["O", 0.866, 0.517, 0.7599], ["In", 0.0057, 0.7113, 0.2118], ["In", 0.6698, 0.7476, 0.8801], ["O", 0.2125, 0.6486, 0.4357], ["In", 0.5692, 0.5652, 0.3325], ["Mg", 0.4062, 0.1667, 0.1743], ["O", 0.6702, 0.9632, 0.7157], ["N", 0.2786, 0.5339, 0.1316], ["Mg", 0.1755, 0.5957, 0.0063], ["Mg", 0.8431, 0.6366, 0.3844], ["N", 0.3927, 0.0423, 0.6757], ["Mg", 0.8245, 0.4923, 0.9251], ["N", 0.0233, 0.0174, 0.3235], ["O", 0.7454, 0.8711, 0.4565], ["N", 0.0441, 0.3054, 0.6673], ["O", 0.8742, 0.2112, 0.1328], ["O", 0.9677, 0.2804, 0.3893], ["O", 0.3261, 0.905, 0.4174], ["N", 0.0191, 0.7995, 0.846], ["O", 0.9458, 0.5465, 0.2707], ["In", 0.7672, 0.5747, 0.6185], ["In", 0.2649, 0.9829, 0.5656], ["In", 0.219, 0.2615, 0.6228], ["O", 0.6946, 0.111, 0.9505], ["Mg", 0.6021, 0.7836, 0.4214], ["N", 0.1699, 0.7776, 0.2109], ["N", 0.2554, 0.9663, 0.9552], ["Mg", 0.8827, 0.3143, 0.7861], ["O", 0.1314, 0.0043, 0.748], ["O", 0.5186, 0.1066, 0.2748], ["N", 0.7039, 0.6755, 0.2834], ["O", 0.5753, 0.8939, 0.3081], ["O", 0.6217, 0.2495, 0.1099], ["In", 0.407, 0.4356, 0.7973], ["In", 0.9339, 0.3808, 0.5431], ["O", 0.0553, 0.5028, 0.4899], ["Mg", 0.7721, 0.8479, 0.6282], ["In", 0.0179, 0.2507, 0.0448], ["Mg", 0.9007, 0.7687, 0.9852], ["In", 0.7534, 0.1108, 0.6532], ["Mg", 0.9682, 0.4888, 0.1075], ["Mg", 0.091, 0.9458, 0.8994]]}, "run_times": ["r²SCAN and HSE06 on the channel's crystal in our DFT code (4 atoms): 11 s on 16 vCPUs (Intel Xeon).", "melt, quench and vibrations of the glass with PET-MAD, 6 runs (129 atoms): 2,759 to 9,481 s each on 4 vCPUs (AMD EPYC).", "r²SCAN relaxation of the glass in our DFT code, with no result, 2 runs: 145 to 755 s each on 16 vCPUs (AMD EPYC).", "r²SCAN relaxation of the glass in our DFT code, 4 runs (129 atoms): 203 to 633 s each on 16 vCPUs (AMD EPYC, Intel Xeon).", "levels of the glass in our DFT code, once with HSE06 and twice with dielectric-dependent PBE0, 4 runs (129 atoms): 451 to 927 s each on 16 vCPUs (AMD EPYC, Intel Xeon).", "melt and quench of the insulator on the channel with PET-MAD, 10 runs (314 atoms): 1,053 to 3,065 s each on 16 vCPUs (AMD EPYC, Intel Xeon).", "r²SCAN relaxation of the stack in our DFT code, 10 runs (404 atoms): 424 to 1,128 s each on 16 vCPUs (AMD EPYC, Intel Xeon)."]}